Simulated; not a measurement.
{"formula": "Hf3Au4Ge2", "space_group": "P-62m", "property": "optical response and colour of a metal", "method": {"name": "r²SCAN", "program": "dft", "known_error": "In our tests on 21 metals, its reflectance near 633 nm missed the measured one by 4 percentage points in the median, but by 19 to 28 in copper, TiN and AuAl₂, and in an earlier test by 38 in VN."}, "notes": ["The spectrum is that of independent particles, without local fields or spin–orbit coupling. The free electrons' damping isn't calculated, but taken as 0.1 eV. The transitions between bands are smeared by 0.1 eV, and their lifetimes, which would smooth peaks and dips, are left out.", "A reflectance is a flat surface's at normal incidence, and the colour is that of its mirror reflection in daylight. They and ε are means over polarisations. The film is free-standing and has that mean ε, and the sunlight is AM1.5G. The sphere is far smaller than the wavelength, and a value for a range is a mean over photon energy. The dip is the lowest clear local minimum from 390 to 750 nm, and its place is only rough.", "r²SCAN puts the filled d bands of Au too high, so any transitions from them begin too low, in a true metal by some tenths of an eV.", "The lowest plasmon is taken as the first energy at which ε₁ rises through zero with an ε₂ under 2, or under 5 if that zero is sharp. The strongest peak of energy loss can lie far higher. Over 8 eV ε₁ often grazes zero, so the plasmon can be many eV wide, and another zero could have counted. Its energy hasn't been tested against measurement."], "structure": {"cell": {"a": 7.029, "c": 3.836}, "sites": [["Hf", "3f", 0.4016, 0, 0], ["Au", "1a", 0, 0, 0], ["Au", "3g", 0.719, 0, 0.5], ["Ge", "2d", "1/3", "2/3", 0.5]], "relaxed_in": "r²SCAN", "starting_structure": "a guess, made by putting other elements into another crystal's structure, and relaxing or resizing it with learned potentials"}, "values": {"unscreened_plasma_energy_of_free_electrons_eV": 2.62, "least_unscreened_plasma_energy_over_polarisations_eV": 2.29, "polarisation_of_plasmon_and_onset": "along c", "lowest_plasmon_eV": 13.23, "interband_onset_eV": null, "reflectance_percent": {"450 nm": 52, "550 nm": 46, "633 nm": 45, "650 nm": 45}, "permittivity_at_633_nm": {"ε1": 11, "ε2": 16}, "dip_in_reflectance": {"wavelength_nm": 600, "reflectance_percent": 45}, "interband_ε2": {"0.5 eV": 41, "0.75 eV": 23, "1 eV": 15, "1.25 eV": 17, "1.5 eV": 18, "2 eV": 16, "3 eV": 22, "5 eV": 10}, "colour_CIELAB": {"L*": 74, "a*": 0, "b*": -5, "C*": 5}, "sunlight_absorbed_by_an_opaque_piece_percent": 50, "daylight_through_a_10_nm_film_percent": 23, "width_of_hyperbolic_range_eV": 0.0, "absorption_of_a_small_sphere_in_water_um2_per_um3": {"400 to 700 nm": 8.9, "700 to 1350 nm": 5.0}, "mean_interband_ε2_from_800_to_2500_nm": 21}, "ground_state": {"method": "r²SCAN", "program": "dft", "energy_above_hull_meV_per_atom": 72, "magnetic_order": "none"}, "notes_on_the_results": {"notes": ["The free electrons' plasma energy is 2.62 eV (2.3 across c and 3.2 along c). The plasmon is given for light polarised along c, where the crystal conducts best. That polarisation's ε₁ first rises through zero at 1.18 eV, but with an ε₂ of 12 that is too damped to count as a plasmon. The lowest zero that is sharp, or has little loss, is the plasmon at 13.23 eV.", "Up to 8 eV, the mean ε₂ of the transitions between bands has a local peak of 26 at 2.8 eV. For light polarised along c, the ε₂ of the transitions between bands is already over 1 at 0.3 eV, the lowest energy that is looked at, so no onset is given. A clear window, in which it stays under 1 just above the plasmon, is looked for only where the plasmon lies under 5 eV.", "At 633 nm, depending on the polarisation, it reflects 47% across c and 41% along c, a contrast of 6 points.", "The absorption of a small sphere of it in water has no strong, clear peak between 0.5 and 5 eV, but rises to 50 μm² per μm³ by 5 eV. The sphere's plasmon needs ε₁ near −3.5 and a small ε₂.", "From 0.40 eV to 1.17 eV, ε₁ is negative for one polarisation and positive for another, and that is the widest of several such stretches. But to count as hyperbolic it has to be larger in size than ε₂ in both, and no such range is 0.05 eV wide. Within that stretch it comes nearest at 0.90 eV, where ε is 13 + 17i across c and −13 + 16i along c."]}, "run_times": {"this_property": ["r²SCAN single point with independent-particle optics (9 atoms, 396 k-points, 156 bands, k·p interpolation between the k-points): 3.2 min on 4 vCPUs (Intel Xeon)."]}}